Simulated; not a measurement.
{"formula": "SbO2", "space_group": "C2/c", "property": "elastic stiffness", "method": {"name": "r²SCAN, from the stresses under strains of about 1% with the atoms relaxed, at 0 K", "program": "dft", "known_error": "In our tests of r²SCAN on semiconductors and insulators without moments, the bulk modulus was typically 6% from the measured one (167 crystals), and the shear modulus 4%, mostly too high (57)."}, "notes": ["The constants are the independent ones, in Voigt's notation, with x along a and y in the plane of a and b.", "The first three moduli are a polycrystal's, as Hill's means of Reuss's and Voigt's bounds, and they give the sound speeds and the Debye temperature. The hydrostatic bulk modulus is a single crystal's, in the limit of zero pressure. The minimum conductivity is Cahill's estimate of what vibrations alone would carry in the same solid fully disordered, at high temperature, and isn't the crystal's.", "An elastically stable crystal can still have unstable vibrations.", "The values leave out spin–orbit coupling.", "The remaining notes are on the crystal's structure and ground state.", "The gap in r²SCAN is typically 20 to 30% too narrow, by our tests."], "caution": "The crystal's structure or ground state is in some doubt; see the notes after the results.", "structure": {"cell": {"a": 12.127, "b": 4.864, "c": 5.406, "beta": 104.21}, "sites": [["Sb", "4c", 0.25, 0.25, 0], ["Sb", "4e", 0, 0.2124, 0.25], ["O", "8f", 0.0938, 0.0876, 0.9657], ["O", "8f", 0.1924, 0.5517, 0.1761]], "relaxed_in": "r²SCAN", "starting_structure": "a calculated one from the Alexandria database"}, "values": {"bulk_modulus_GPa": 103, "shear_modulus_GPa": 74.7, "young_modulus_GPa": 180, "poisson_ratio": 0.21, "elastically_stable": true, "elastic_constants_GPa": {"C11": 271, "C12": 54.5, "C13": 53.6, "C22": 195, "C23": 67.2, "C33": 180, "C44": 107, "C55": 78.5, "C66": 62.5, "C15": -28.6, "C25": -4.3, "C35": -54.9, "C46": -8.0}, "density_g_per_cm3": 6.61, "hydrostatic_bulk_modulus_GPa": 94.9, "bulk_modulus_bounds_GPa": [94.9, 111], "shear_modulus_bounds_GPa": [68.5, 80.9], "universal_anisotropy_index": 1.1, "bulk_over_shear_modulus": 1.38, "young_moduli_along_x_y_z_GPa": [244, 160, 119], "linear_compressibilities_along_x_y_z_per_TPa": [2.61, 2.7, 5.22], "longitudinal_sound_speed_km_per_s": 5.54, "transverse_sound_speed_km_per_s": 3.36, "mean_sound_speed_km_per_s": 3.72, "debye_temperature_K": 472, "minimum_lattice_thermal_conductivity_W_per_m_K": 1.2}, "measured": ["Measured: bulk modulus 105 GPa (powder, 296 K, synchrotron XRD in a diamond anvil cell).", "Measured on Sb2O4 (phase not stated): density 6.64 g/cm³ (artificial, from specific gravity).", "Measured on Sb2O4 (cervantite, Pna21): density 6.59 g/cm³."], "ground_state": {"method": "r²SCAN", "program": "dft", "energy_above_hull_meV_per_atom": 0, "magnetic_order": "none"}, "notes_on_the_results": {"notes": ["The remaining notes are on the crystal's structure and ground state.", "The crystal's relaxation moved far from the starting structure."]}, "run_times": {"this_property": ["r²SCAN relaxation in a fixed cell for the elastic constants, 9 runs (12 atoms, 120 k-points): from 7 s to 26 s (both of those: 5 steps) on 16 vCPUs (Intel Xeon), summing to 2.4 min."]}}